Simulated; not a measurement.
{"formula": "NaLiSr2H6", "space_group": "Fm-3m", "property": "spin–orbit splittings at the band edges", "method": {"name": "r²SCAN with spin–orbit coupling", "program": "dft", "known_error": "In our tests on 11 semiconductors with no atom heavier than tellurium, r²SCAN's split-off energies were typically 5% under the measured ones (in Carrier and Wei, arXiv:cond-mat/0403409), while its gaps are usually too narrow, and its spin splittings have had only one test against measurement (Sakano et al., arXiv:1205.3005)."}, "notes": ["The bands, and so the gap, were made self-consistent with spin–orbit coupling, with no atom moved.", "The crystal has an inversion, which with time reversal keeps every level twofold, so no band's spins are split.", "The remaining notes are on the crystal's structure and ground state.", "The gap in r²SCAN is typically 20 to 30% too narrow, by our tests."], "values": {"r²SCAN_gap_without_the_coupling_eV": 2.33, "r²SCAN_gap_with_the_coupling_eV": 2.33, "valence_top_at": "X", "conduction_bottom_at": "X", "valence_spin_splitting_meV": 0, "valence_spin_splitting_coefficient_α_eV_Å": 0, "conduction_spin_splitting_meV": 0, "conduction_spin_splitting_coefficient_α_eV_Å": 0}, "structure": {"cell": {"a": 7.88}, "sites": [["Na", "4a", 0, 0, 0], ["Li", "4b", 0.5, 0.5, 0.5], ["Sr", "8c", 0.25, 0.25, 0.25], ["H", "24e", 0.2624, 0, 0]], "relaxed_in": "r²SCAN", "starting_structure": "a calculated one from the Open Quantum Materials Database"}, "ground_state": {"method": "r²SCAN", "program": "dft", "energy_above_hull_meV_per_atom": 75, "magnetic_order": "none"}, "notes_on_the_results": {"notes": ["Without the coupling, neither edge is a threefold level that lies clear of the other bands, so no split-off energy is given."]}, "run_times": {"this_property": ["r²SCAN+SOC single point with band energies (10 atoms, 4×4×4 k-mesh, with a search for the band edges over many further k-points): 6 s on 16 vCPUs (Intel Xeon)."]}}